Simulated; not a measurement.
{"material": "amorphous Y₀.₇Nb₀.₃O₁.₈ on In₂AsP", "family": "amorphous insulators on silicon, germanium and other cubic channels", "design": {"channel": "In2AsP", "host": "Y", "guest": "Nb", "share": 0.3, "nitrogen": 0}, "what": "one periodic stack of amorphous Y₀.₇Nb₀.₃O₁.₈ and In₂AsP(001), with two interfaces", "formula": "In48Nb15Y35As20O102P20", "method": "A stack is periodic, with two abrupt interfaces on In₂AsP(001), and has no native oxide, interlayer, hydrogen or fixed charge. Both of the channel's faces end in In. The insulator has just enough extra anions to take the electrons of the faces' cut bonds. The channel is an unstrained, ordered cell of eight atoms, and not a random alloy. The insulator was melted and quenched between the faces by the learned potential PET-MAD, with every mass set to 25 u, under restraints that keep the channel whole, its back bonds free of anions, the anions apart and the film unpolarised. Then r²SCAN relaxed it for up to about eight steps at one k-point, with the channel's inner planes held, and lined up the two sides by the potentials at their atoms. The insulator's edges are medians over 6 cells of the glass alone, which PET-MAD quenched and r²SCAN relaxed. They are from PBE0 with 1/ε∞ of exact exchange, in one snapshot of PET-MAD's zero-point and 300 K vibrations. The channel's edges are HSE06's at r²SCAN's lattice, with the valence edge raised as spin–orbit coupling raises r²SCAN's. The code is our DFT code, but for the channel's lattice and spin–orbit shift and the glass's ε∞, which are VASP's.", "check_against_measurements": {"summary": "This method failed its check, against internal photoemission from one group on 12 channels and photoemission from seven groups on silicon. Between channels, a change in the insulator's conduction edge over the channel's valence edge was 0.68 eV off (root mean square), where 0.5 was allowed and predicting no change gives 0.70. A change of insulator was 0.69 eV off for electrons, against 0.64, and 0.87 for holes, against 0.92. Without silica, both were about twice as far off as predicting no change. Against internal photoemission, the conduction edges of insulators other than silica lay 0.5 eV too low on silicon, on average, and 0.5 eV too high on germanium. Barriers for holes were 0.7 eV too high on average, and Al₂O₃'s and HfO₂'s on silicon 0.9 to 2.3 eV too high. Nine of the alloy channels weren't compared, SiGe among them. The channel's gap, which the barrier for electrons subtracts, is unchecked, as are the density, the permittivity and the bonds.", "properties": {}}, "caveats": ["The potential feels no long-range field, and it sets where the ions near the interface end up, and so the interface's dipole. Melting eight pairs again in r²SCAN moved their mean barriers by up to 0.7 eV, and the standard errors leave that out.", "A stack has a gap if r²SCAN gives it over 0.3 eV at its one k-point. The others are averaged in, and the mean is unsound if they are the majority.", "By our own rule, a cell is partly crystallised if its cations' strongest Bragg peak is over half a perfect crystal's. Glassy ones have 0.15 to 0.4 of it, and some lie between.", "The hybrid's gaps of these glasses can miss those of real films by about 2 eV either way. Silica's is 9.9 eV against a measured 8.9 (Afanas'ev and Stesmans, 2000)."], "this_stack": {"electron_barrier_ev": 2.399, "hole_barrier_ev": 2.274, "r2scan_gap_at_one_k_point_ev": 1.506}, "mean_of_all_stacks": {"electron_barrier_ev": 2.552, "hole_barrier_ev": 2.122, "percent_with_a_gap": 100.0}, "partly_crystallised": false, "strongest_bragg_peak_of_the_cations": 0.228, "mean_atom_of_the_channel_faces": {"bonds_to_insulator_anions": 2.375, "bonds_to_insulator_cations": 0.0, "bonds_along_the_face": 0.0, "share_with_under_four_bonds": 0.0}, "largest_force_left_ev_angstrom": 0.394, "quench_ps": 13.8, "structure_from_learned_potential": {"lattice_angstrom": [[12.012, 0.0, 0.0], [0.0, 12.012, 0.0], [0.0, 0.0, 33.289]], "sites_fractional": [["In", 0.9902, 0.9811, 0.4541], ["In", 0.2534, 0.2873, 0.4499], ["In", 0.0169, 0.5214, 0.4536], ["In", 0.2618, 0.7441, 0.4502], ["In", 0.4767, 0.9662, 0.446], ["In", 0.7983, 0.286, 0.4666], ["In", 0.503, 0.4664, 0.4523], ["In", 0.7556, 0.761, 0.4492], ["P", 0.1219, 0.3891, 0.4037], ["As", 0.3689, 0.1283, 0.4093], ["P", 0.1302, 0.8736, 0.4084], ["As", 0.3852, 0.611, 0.4062], ["P", 0.6432, 0.3643, 0.4091], ["As", 0.8775, 0.1325, 0.4134], ["P", 0.6277, 0.8739, 0.4038], ["As", 0.8747, 0.6247, 0.4063], ["In", 0.005, 0.2496, 0.3621], ["In", 0.2455, 0.0032, 0.3617], ["In", 0.0062, 0.7517, 0.3617], ["In", 0.2489, 0.5029, 0.359], ["In", 0.5079, 0.2488, 0.3633], ["In", 0.7498, 0.0071, 0.3622], ["In", 0.5047, 0.7461, 0.3606], ["In", 0.7428, 0.498, 0.3613], ["P", 0.125, 0.125, 0.3157], ["As", 0.375, 0.375, 0.3157], ["P", 0.125, 0.625, 0.3157], ["As", 0.375, 0.875, 0.3157], ["P", 0.625, 0.125, 0.3157], ["As", 0.875, 0.375, 0.3157], ["P", 0.625, 0.625, 0.3157], ["As", 0.875, 0.875, 0.3157], ["In", 0.004, 0.0, 0.2706], ["In", 0.246, 0.25, 0.2706], ["In", 0.004, 0.5, 0.2706], ["In", 0.246, 0.75, 0.2706], ["In", 0.504, 0.0, 0.2706], ["In", 0.746, 0.25, 0.2706], ["In", 0.504, 0.5, 0.2706], ["In", 0.746, 0.75, 0.2706], ["P", 0.125, 0.375, 0.2255], ["As", 0.375, 0.125, 0.2255], ["P", 0.125, 0.875, 0.2255], ["As", 0.375, 0.625, 0.2255], ["P", 0.625, 0.375, 0.2255], ["As", 0.875, 0.125, 0.2255], ["P", 0.625, 0.875, 0.2255], ["As", 0.875, 0.625, 0.2255], ["In", 0.004, 0.25, 0.1804], ["In", 0.246, 0.0, 0.1804], ["In", 0.004, 0.75, 0.1804], ["In", 0.246, 0.5, 0.1804], ["In", 0.504, 0.25, 0.1804], ["In", 0.746, 0.0, 0.1804], ["In", 0.504, 0.75, 0.1804], ["In", 0.746, 0.5, 0.1804], ["P", 0.125, 0.125, 0.1353], ["As", 0.375, 0.375, 0.1353], ["P", 0.125, 0.625, 0.1353], ["As", 0.375, 0.875, 0.1353], ["P", 0.625, 0.125, 0.1353], ["As", 0.875, 0.375, 0.1353], ["P", 0.625, 0.625, 0.1353], ["As", 0.875, 0.875, 0.1353], ["In", 0.0028, 0.004, 0.0874], ["In", 0.2406, 0.2541, 0.0868], ["In", 0.0037, 0.5067, 0.0895], ["In", 0.2417, 0.753, 0.0875], ["In", 0.5054, 0.0006, 0.0888], ["In", 0.7466, 0.2481, 0.0911], ["In", 0.4949, 0.5064, 0.0898], ["In", 0.7398, 0.7582, 0.089], ["P", 0.1233, 0.3939, 0.0381], ["As", 0.3737, 0.122, 0.0432], ["P", 0.119, 0.8749, 0.0402], ["As", 0.3711, 0.63, 0.0388], ["P", 0.6146, 0.3692, 0.0507], ["As", 0.8736, 0.1373, 0.0393], ["P", 0.6238, 0.8813, 0.0391], ["As", 0.8727, 0.6349, 0.0467], ["In", 0.953, 0.3223, 0.0001], ["In", 0.2691, 0.9747, 0.9975], ["In", 0.973, 0.7651, 0.9938], ["In", 0.2262, 0.5373, 0.9877], ["In", 0.5096, 0.2444, 0.9996], ["In", 0.7431, 0.0077, 0.9917], ["In", 0.5082, 0.7459, 0.9924], ["In", 0.7232, 0.5091, 0.0114], ["Y", 0.1952, 0.2098, 0.8025], ["Nb", 0.9422, 0.5871, 0.7486], ["O", 0.6366, 0.4948, 0.7731], ["O", 0.0113, 0.7939, 0.8725], ["O", 0.9958, 0.1528, 0.8072], ["O", 0.6414, 0.6328, 0.9815], ["O", 0.7302, 0.9459, 0.7678], ["Y", 0.0986, 0.7324, 0.8193], ["O", 0.7706, 0.2188, 0.765], ["O", 0.403, 0.83, 0.4728], ["O", 0.8782, 0.2081, 0.5188], ["O", 0.1672, 0.2935, 0.6423], ["Y", 0.9173, 0.0563, 0.5606], ["O", 0.8316, 0.424, 0.9735], ["O", 0.8991, 0.4274, 0.4892], ["Y", 0.3091, 0.9639, 0.8148], ["Nb", 0.5707, 0.0832, 0.6575], ["O", 0.9015, 0.6107, 0.557], ["O", 0.8538, 0.9991, 0.8397], ["Y", 0.6607, 0.8909, 0.8276], ["Y", 0.4898, 0.7078, 0.5215], ["Nb", 0.9977, 0.5744, 0.5986], ["O", 0.6049, 0.7189, 0.7968], ["O", 0.9441, 0.2873, 0.6832], ["O", 0.6817, 0.3424, 0.5078], ["Y", 0.7912, 0.3483, 0.646], ["Nb", 0.5143, 0.043, 0.5445], ["O", 0.1419, 0.2165, 0.4902], ["O", 0.3864, 0.3596, 0.4808], ["O", 0.1658, 0.0834, 0.8512], ["O", 0.1253, 0.2759, 0.7456], ["Nb", 0.0156, 0.025, 0.84], ["Y", 0.8862, 0.8427, 0.6309], ["Y", 0.026, 0.318, 0.5284], ["O", 0.4805, 0.8481, 0.85], ["O", 0.1046, 0.6677, 0.4794], ["O", 0.8787, 0.8551, 0.4799], ["O", 0.8788, 0.7175, 0.9389], ["Y", 0.7784, 0.1741, 0.8313], ["O", 0.3549, 0.2412, 0.9517], ["Y", 0.7143, 0.2334, 0.5616], ["O", 0.5256, 0.284, 0.7481], ["O", 0.5322, 0.0226, 0.6062], ["O", 0.7188, 0.9903, 0.9281], ["O", 0.4723, 0.4286, 0.8731], ["Nb", 0.3719, 0.4997, 0.7411], ["Y", 0.7298, 0.8611, 0.5445], ["O", 0.8833, 0.3292, 0.8421], ["O", 0.2166, 0.0419, 0.765], ["O", 0.1218, 0.6711, 0.5611], ["O", 0.1048, 0.6492, 0.9681], ["O", 0.9292, 0.4286, 0.7695], ["O", 0.1255, 0.3875, 0.8241], ["Y", 0.1481, 0.3948, 0.6993], ["Y", 0.288, 0.4853, 0.855], ["O", 0.2201, 0.528, 0.6435], ["O", 0.6871, 0.3753, 0.7023], ["Y", 0.0132, 0.7874, 0.5219], ["Y", 0.4023, 0.5833, 0.6327], ["O", 0.7129, 0.076, 0.6882], ["O", 0.4524, 0.1507, 0.6799], ["O", 0.9593, 0.0078, 0.6262], ["Nb", 0.4265, 0.8758, 0.9093], ["O", 0.7326, 0.795, 0.8737], ["O", 0.364, 0.0346, 0.5375], ["O", 0.6207, 0.1421, 0.969], ["O", 0.316, 0.6468, 0.5037], ["O", 0.195, 0.0636, 0.9511], ["O", 0.9676, 0.5987, 0.8086], ["O", 0.8333, 0.8617, 0.6944], ["O", 0.0658, 0.9116, 0.8042], ["O", 0.6427, 0.3244, 0.8194], ["O", 0.2952, 0.917, 0.884], ["O", 0.3023, 0.4785, 0.9318], ["Y", 0.0955, 0.9387, 0.7401], ["Nb", 0.6267, 0.1168, 0.9093], ["Y", 0.3918, 0.8562, 0.711], ["O", 0.627, 0.2302, 0.6382], ["Y", 0.4496, 0.3673, 0.5421], ["O", 0.3022, 0.2999, 0.8707], ["O", 0.9461, 0.0523, 0.7278], ["O", 0.5056, 0.2226, 0.8964], ["O", 0.9633, 0.2513, 0.9435], ["Nb", 0.2438, 0.3829, 0.6054], ["O", 0.0391, 0.722, 0.7464], ["O", 0.9662, 0.4872, 0.8849], ["O", 0.9925, 0.0275, 0.8971], ["O", 0.3145, 0.5051, 0.5643], ["O", 0.0131, 0.6992, 0.6353], ["O", 0.9056, 0.866, 0.5645], ["O", 0.5686, 0.0353, 0.4924], ["Y", 0.6212, 0.6371, 0.7379], ["Y", 0.7021, 0.6715, 0.9212], ["O", 0.4168, 0.7401, 0.6619], ["O", 0.9139, 0.4816, 0.6277], ["O", 0.5285, 0.3898, 0.9601], ["O", 0.0215, 0.5346, 0.7038], ["O", 0.7159, 0.5174, 0.8877], ["O", 0.4423, 0.8874, 0.7726], ["O", 0.3722, 0.8627, 0.9657], ["Y", 0.9487, 0.2435, 0.7465], ["O", 0.7304, 0.0423, 0.5543], ["Nb", 0.4367, 0.741, 0.8055], ["O", 0.714, 0.4126, 0.5852], ["O", 0.401, 0.3896, 0.6214], ["O", 0.5403, 0.5218, 0.5122], ["Y", 0.0348, 0.6445, 0.9083], ["O", 0.3728, 0.4298, 0.792], ["O", 0.7164, 0.8134, 0.6085], ["O", 0.8616, 0.2218, 0.6044], ["O", 0.1385, 0.455, 0.4984], ["O", 0.6325, 0.068, 0.8523], ["O", 0.5429, 0.8736, 0.5508], ["O", 0.2787, 0.7741, 0.8061], ["O", 0.4761, 0.0188, 0.9141], ["O", 0.6823, 0.7099, 0.5044], ["O", 0.4889, 0.6714, 0.5859], ["Nb", 0.9842, 0.4431, 0.83], ["Y", 0.7318, 0.5067, 0.5313], ["Y", 0.1971, 0.1039, 0.5343], ["Y", 0.835, 0.3728, 0.9101], ["O", 0.16, 0.6076, 0.8611], ["Y", 0.6002, 0.5171, 0.8391], ["Y", 0.8697, 0.8838, 0.9034], ["O", 0.7417, 0.2176, 0.896], ["O", 0.5357, 0.9308, 0.6777], ["O", 0.3338, 0.376, 0.7089], ["O", 0.4918, 0.5186, 0.6974], ["Y", 0.5008, 0.3292, 0.6792], ["Nb", 0.8003, 0.9879, 0.7219], ["O", 0.913, 0.9304, 0.9711], ["Y", 0.0103, 0.1773, 0.6369], ["Y", 0.14, 0.6764, 0.6887], ["O", 0.0985, 0.4504, 0.577], ["O", 0.2748, 0.2854, 0.5629], ["Y", 0.5391, 0.8298, 0.6183], ["O", 0.0661, 0.9729, 0.5135], ["O", 0.8052, 0.6294, 0.7315], ["O", 0.0677, 0.1697, 0.5712], ["Y", 0.0189, 0.0831, 0.9559], ["O", 0.2081, 0.8424, 0.7015], ["O", 0.4296, 0.6137, 0.8377], ["O", 0.4325, 0.6641, 0.7506], ["Nb", 0.416, 0.3637, 0.9246], ["Y", 0.4687, 0.2705, 0.833], ["O", 0.3655, 0.1318, 0.8229], ["Nb", 0.6624, 0.3377, 0.7584], ["O", 0.232, 0.558, 0.7311], ["Y", 0.304, 0.1255, 0.9003], ["Nb", 0.2031, 0.5692, 0.5296], ["O", 0.5294, 0.2021, 0.5528], ["O", 0.5267, 0.7544, 0.9265]]}, "structure_after_r2scan": {"lattice_angstrom": [[12.012, 0.0, 0.0], [0.0, 12.012, 0.0], [0.0, 0.0, 33.289]], "sites_fractional": [["In", 0.9854, 0.9751, 0.4549], ["In", 0.2483, 0.2884, 0.4521], ["In", 0.0126, 0.5172, 0.4542], ["In", 0.2592, 0.7416, 0.4523], ["In", 0.4728, 0.9624, 0.4478], ["In", 0.7942, 0.2837, 0.468], ["In", 0.5004, 0.4638, 0.4545], ["In", 0.7487, 0.7587, 0.4512], ["P", 0.1196, 0.3873, 0.4039], ["As", 0.3658, 0.1272, 0.4114], ["P", 0.1284, 0.8713, 0.4094], ["As", 0.3836, 0.6092, 0.408], ["P", 0.6408, 0.363, 0.4101], ["As", 0.8753, 0.1299, 0.4147], ["P", 0.624, 0.8726, 0.4045], ["As", 0.8703, 0.6242, 0.4077], ["In", 0.0031, 0.2469, 0.3626], ["In", 0.2447, 0.0025, 0.3626], ["In", 0.0041, 0.7496, 0.3625], ["In", 0.2483, 0.5021, 0.3597], ["In", 0.5054, 0.247, 0.3642], ["In", 0.7484, 0.0055, 0.3628], ["In", 0.5023, 0.7436, 0.3612], ["In", 0.741, 0.4964, 0.3619], ["P", 0.125, 0.125, 0.3157], ["As", 0.375, 0.375, 0.3157], ["P", 0.125, 0.625, 0.3157], ["As", 0.375, 0.875, 0.3157], ["P", 0.625, 0.125, 0.3157], ["As", 0.875, 0.375, 0.3157], ["P", 0.625, 0.625, 0.3157], ["As", 0.875, 0.875, 0.3157], ["In", 0.004, 0.0, 0.2706], ["In", 0.246, 0.25, 0.2706], ["In", 0.004, 0.5, 0.2706], ["In", 0.246, 0.75, 0.2706], ["In", 0.504, 0.0, 0.2706], ["In", 0.746, 0.25, 0.2706], ["In", 0.504, 0.5, 0.2706], ["In", 0.746, 0.75, 0.2706], ["P", 0.125, 0.375, 0.2255], ["As", 0.375, 0.125, 0.2255], ["P", 0.125, 0.875, 0.2255], ["As", 0.375, 0.625, 0.2255], ["P", 0.625, 0.375, 0.2255], ["As", 0.875, 0.125, 0.2255], ["P", 0.625, 0.875, 0.2255], ["As", 0.875, 0.625, 0.2255], ["In", 0.004, 0.25, 0.1804], ["In", 0.246, 0.0, 0.1804], ["In", 0.004, 0.75, 0.1804], ["In", 0.246, 0.5, 0.1804], ["In", 0.504, 0.25, 0.1804], ["In", 0.746, 0.0, 0.1804], ["In", 0.504, 0.75, 0.1804], ["In", 0.746, 0.5, 0.1804], ["P", 0.125, 0.125, 0.1353], ["As", 0.375, 0.375, 0.1353], ["P", 0.125, 0.625, 0.1353], ["As", 0.375, 0.875, 0.1353], ["P", 0.625, 0.125, 0.1353], ["As", 0.875, 0.375, 0.1353], ["P", 0.625, 0.625, 0.1353], ["As", 0.875, 0.875, 0.1353], ["In", 0.0046, 0.0021, 0.0873], ["In", 0.2432, 0.2508, 0.0864], ["In", 0.0066, 0.5036, 0.0896], ["In", 0.2439, 0.7491, 0.0872], ["In", 0.5034, 0.0012, 0.0881], ["In", 0.7512, 0.2441, 0.092], ["In", 0.4947, 0.5056, 0.0897], ["In", 0.7389, 0.7581, 0.0892], ["P", 0.1229, 0.3882, 0.0385], ["As", 0.3717, 0.1184, 0.0406], ["P", 0.1185, 0.8694, 0.041], ["As", 0.3685, 0.6222, 0.0381], ["P", 0.6226, 0.3704, 0.0531], ["As", 0.873, 0.1307, 0.0399], ["P", 0.6205, 0.8769, 0.0393], ["As", 0.8761, 0.6353, 0.0484], ["In", 0.9524, 0.3138, 0.0011], ["In", 0.2675, 0.9631, 0.9963], ["In", 0.9716, 0.7601, 0.9936], ["In", 0.2216, 0.5286, 0.9872], ["In", 0.5248, 0.2391, 0.0051], ["In", 0.7428, 0.9999, 0.9922], ["In", 0.5049, 0.7401, 0.9923], ["In", 0.7302, 0.51, 0.0131], ["Y", 0.1983, 0.2137, 0.8049], ["Nb", 0.9309, 0.5815, 0.7493], ["O", 0.6387, 0.4886, 0.7775], ["O", 0.0081, 0.7857, 0.8728], ["O", 0.9734, 0.1436, 0.8092], ["O", 0.6414, 0.629, 0.9831], ["O", 0.7242, 0.9601, 0.7686], ["Y", 0.0918, 0.7221, 0.8194], ["O", 0.7626, 0.2156, 0.7647], ["O", 0.4, 0.8272, 0.4755], ["O", 0.8722, 0.2048, 0.5207], ["O", 0.1615, 0.2904, 0.6414], ["Y", 0.9127, 0.0514, 0.5616], ["O", 0.8319, 0.4171, 0.9754], ["O", 0.8958, 0.424, 0.4908], ["Y", 0.2892, 0.948, 0.81], ["Nb", 0.5652, 0.0818, 0.6573], ["O", 0.8946, 0.6095, 0.558], ["O", 0.8454, 0.9788, 0.8401], ["Y", 0.6599, 0.8823, 0.827], ["Y", 0.4836, 0.7041, 0.5247], ["Nb", 0.9933, 0.572, 0.5988], ["O", 0.5952, 0.7319, 0.7909], ["O", 0.9479, 0.2876, 0.6847], ["O", 0.6771, 0.3398, 0.5093], ["Y", 0.7891, 0.3473, 0.6469], ["Nb", 0.5093, 0.0396, 0.5454], ["O", 0.1368, 0.2123, 0.4913], ["O", 0.3842, 0.3566, 0.4826], ["O", 0.1569, 0.0746, 0.8474], ["O", 0.1201, 0.2724, 0.7487], ["Nb", 0.0053, 0.0146, 0.8387], ["Y", 0.8816, 0.8396, 0.633], ["Y", 0.0216, 0.3135, 0.5293], ["O", 0.4794, 0.838, 0.8492], ["O", 0.0995, 0.6623, 0.4812], ["O", 0.8724, 0.8524, 0.4816], ["O", 0.8755, 0.7104, 0.9396], ["Y", 0.7723, 0.1659, 0.8306], ["O", 0.3175, 0.2254, 0.9473], ["Y", 0.7105, 0.2306, 0.5628], ["O", 0.5166, 0.2903, 0.7478], ["O", 0.5222, 0.0202, 0.6071], ["O", 0.7147, 0.9804, 0.9287], ["O", 0.4584, 0.4052, 0.8745], ["Nb", 0.3571, 0.4775, 0.7434], ["Y", 0.7229, 0.8572, 0.5474], ["O", 0.8709, 0.3262, 0.8429], ["O", 0.2177, 0.0169, 0.755], ["O", 0.1152, 0.6678, 0.5621], ["O", 0.102, 0.6437, 0.9689], ["O", 0.9193, 0.424, 0.7709], ["O", 0.1124, 0.3764, 0.827], ["Y", 0.1349, 0.3847, 0.699], ["Y", 0.2804, 0.4705, 0.855], ["O", 0.2108, 0.5264, 0.6447], ["O", 0.6828, 0.3762, 0.7034], ["Y", 0.0052, 0.7824, 0.5233], ["Y", 0.3927, 0.5868, 0.6383], ["O", 0.7127, 0.0724, 0.685], ["O", 0.4463, 0.1461, 0.6811], ["O", 0.956, 0.0035, 0.6269], ["Nb", 0.4243, 0.8625, 0.9078], ["O", 0.7283, 0.783, 0.8737], ["O", 0.3589, 0.0313, 0.5383], ["O", 0.6246, 0.1357, 0.9705], ["O", 0.3099, 0.6462, 0.5059], ["O", 0.1853, 0.0416, 0.9499], ["O", 0.9568, 0.5933, 0.8095], ["O", 0.8488, 0.8644, 0.6991], ["O", 0.0695, 0.9046, 0.8033], ["O", 0.6333, 0.3094, 0.8204], ["O", 0.2921, 0.9089, 0.8837], ["O", 0.2862, 0.4643, 0.9306], ["Y", 0.0752, 0.9253, 0.737], ["Nb", 0.6226, 0.1056, 0.9102], ["Y", 0.3625, 0.8949, 0.7077], ["O", 0.6205, 0.2292, 0.639], ["Y", 0.4454, 0.365, 0.5442], ["O", 0.2897, 0.2786, 0.8667], ["O", 0.9406, 0.0585, 0.7289], ["O", 0.4944, 0.2054, 0.9003], ["O", 0.9608, 0.2448, 0.9443], ["Nb", 0.2394, 0.3815, 0.6054], ["O", 0.0314, 0.7144, 0.7479], ["O", 0.954, 0.4822, 0.8867], ["O", 0.9862, 0.0209, 0.8957], ["O", 0.3074, 0.5014, 0.564], ["O", 0.0052, 0.6935, 0.6365], ["O", 0.899, 0.8613, 0.5666], ["O", 0.5679, 0.0279, 0.4941], ["Y", 0.6072, 0.624, 0.7381], ["Y", 0.6979, 0.6613, 0.9216], ["O", 0.3991, 0.75, 0.6662], ["O", 0.9124, 0.4761, 0.6277], ["O", 0.4955, 0.3709, 0.9656], ["O", 0.0112, 0.5277, 0.7051], ["O", 0.7054, 0.501, 0.8922], ["O", 0.4114, 0.8618, 0.7671], ["O", 0.3689, 0.8497, 0.9652], ["Y", 0.9435, 0.2422, 0.7484], ["O", 0.7249, 0.0387, 0.5569], ["Nb", 0.4318, 0.7256, 0.8069], ["O", 0.7117, 0.4094, 0.5867], ["O", 0.3957, 0.3911, 0.6215], ["O", 0.5359, 0.5192, 0.5148], ["Y", 0.0313, 0.6359, 0.9088], ["O", 0.3482, 0.4021, 0.7935], ["O", 0.7096, 0.8135, 0.6123], ["O", 0.8564, 0.2179, 0.6066], ["O", 0.1353, 0.449, 0.4984], ["O", 0.6247, 0.0627, 0.8525], ["O", 0.5373, 0.8694, 0.5534], ["O", 0.2746, 0.7551, 0.8122], ["O", 0.4778, 0.0016, 0.9158], ["O", 0.6768, 0.7069, 0.5069], ["O", 0.4804, 0.67, 0.5903], ["Nb", 0.9738, 0.4391, 0.8316], ["Y", 0.7276, 0.5036, 0.5325], ["Y", 0.1909, 0.0977, 0.5347], ["Y", 0.8306, 0.3622, 0.9118], ["O", 0.149, 0.592, 0.8603], ["Y", 0.5921, 0.4895, 0.8436], ["Y", 0.8645, 0.8737, 0.9028], ["O", 0.737, 0.2071, 0.8965], ["O", 0.532, 0.9332, 0.6791], ["O", 0.3237, 0.3628, 0.7065], ["O", 0.4793, 0.5137, 0.6965], ["Y", 0.4937, 0.3277, 0.6782], ["Nb", 0.7967, 0.9925, 0.7222], ["O", 0.9092, 0.9246, 0.9716], ["Y", 0.0065, 0.1727, 0.6377], ["Y", 0.1321, 0.6668, 0.6892], ["O", 0.0944, 0.4486, 0.5765], ["O", 0.2706, 0.2816, 0.5639], ["Y", 0.531, 0.8286, 0.6213], ["O", 0.0587, 0.9685, 0.5149], ["O", 0.7939, 0.624, 0.7323], ["O", 0.0623, 0.1653, 0.572], ["Y", 0.013, 0.0749, 0.9548], ["O", 0.1855, 0.8378, 0.697], ["O", 0.4342, 0.6009, 0.8412], ["O", 0.4296, 0.6181, 0.7607], ["Nb", 0.394, 0.342, 0.926], ["Y", 0.4652, 0.2443, 0.8356], ["O", 0.359, 0.1112, 0.8206], ["Nb", 0.6564, 0.3359, 0.7587], ["O", 0.2215, 0.5433, 0.7334], ["Y", 0.289, 0.1033, 0.8978], ["Nb", 0.1956, 0.5652, 0.53], ["O", 0.5254, 0.1982, 0.5539], ["O", 0.5229, 0.7418, 0.9266]]}, "definitions": "The barrier for holes is the channel's valence edge less the insulator's, and that for electrons is the insulator's conduction edge less the channel's. By our own rule, the glass's valence edge passes over one filled level for every 20 anions, which in oxides usually puts it 0.2 to 0.7 eV under the highest, and with nitrogen can put it further. Its conduction edge passes over up to as many empty levels that are spread over fewer than ten atoms.", "run_times": ["r²SCAN and HSE06 on the channel's crystal in our DFT code (8 atoms): 118 s on 16 vCPUs (AMD EPYC).", "melt, quench and vibrations of the glass with PET-MAD, 6 runs (101 atoms): 1,978 to 2,831 s each on 4 vCPUs (AMD EPYC).", "r²SCAN relaxation of the glass in our DFT code, 6 runs (101 atoms): 98 to 548 s each on 16 vCPUs (AMD EPYC, Intel Xeon).", "levels of the glass in our DFT code, once with HSE06 and twice with dielectric-dependent PBE0, 6 runs (101 atoms): 215 to 420 s each on 16 vCPUs (AMD EPYC, Intel Xeon).", "melt and quench of the insulator on the channel with PET-MAD, 10 runs (240 atoms): 745 to 1,573 s each on 16 vCPUs (AMD EPYC, Intel Xeon).", "r²SCAN relaxation of the stack in our DFT code, 10 runs (240 atoms): 264 to 1,631 s each on 16 vCPUs (AMD EPYC, Intel Xeon)."]}